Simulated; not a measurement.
{"formula": "ZnPdO3", "space_group": "R-3", "property": "lattice thermal conductivity", "of": {"temperature_K": 600}, "method": {"name": "the phonons' Boltzmann equation with three-phonon, four-phonon and isotope scattering, and wave-like tunnelling between branches, on forces from r²SCAN", "program": "The DFT code, phono3py 4.13 and FourPhonon 1.3, with our own scripts for the force constants", "known_error": "In our test of r²SCAN near 300 K on 44 crystals that are bonded in three dimensions, it lay typically 13% above single crystals' measured values and 50% above polycrystals', and one in ten was off by a factor of 2."}, "notes": ["The crystal is taken as perfectly ordered, and any mixing of its elements on one kind of site, as in a solid solution, would usually lower the conductivity, and greatly if their masses differ widely.", "The conductivity is a mean over directions, for the perfect lattice as it is at 0 K, whether or not that survives to this temperature.", "The force constants were fitted to the forces in 142 randomly displaced supercells, with Born charges found by perturbation theory with r²SCAN.", "The strongest bonds set the cubic forces' share, which says little of a loosely held atom.", "The carriers' medians are weighted by the heat that each mode carries, and that of the free path needn't be the product of the other two. These medians follow whichever modes still carry the heat, so more scattering can raise them.", "Branches are counted from the lowest at each wavevector.", "The phonons' mesh has 1,089 wavevectors, and a listed mode's share of the heat is that of all its equivalent wavevectors together. The modes nearest Γ also stand for the longer waves that the mesh misses, so their shares, and those of the lowest frequencies, depend on the mesh. The four-phonon rates are sampled at random, so the lifetime and share of a mode that is scattered mostly that way can be far off.", "Tunnelling between branches is in the conductivity, and is left out of the shares of the heat and of the medians.", "Wavevectors q are in the reciprocal axes of the conventional cell.", "The remaining notes are on the crystal's structure and ground state.", "The gap of an oxide of Zn, Cd, In or tetravalent Sn in r²SCAN is often half the real one."], "structure": {"cell": {"a": 5.153, "c": 13.815}, "sites": [["Zn", "6c", 0, 0, 0.1328], ["Pd", "6c", 0, 0, 0.3409], ["O", "18f", 0.0143, 0.3118, 0.2519]], "relaxed_in": "r²SCAN", "starting_structure": "a calculated one from the Open Quantum Materials Database"}, "values": {"conductivity_W_per_m_K": 5.2, "conductivity_by_axis_W_per_m_K": {"a": 6.0, "b": 6.0, "c": 3.6}, "isotopically_pure_conductivity_W_per_m_K": 5.2, "conductivity_in_100_nm_grains_W_per_m_K": 3.7, "conductivity_by_axis_within_one_100_nm_grain_W_per_m_K": {"a": 4.3, "b": 4.3, "c": 2.6}, "frequency_below_which_heat_is_carried_in_100_nm_grains_cm-1": {"50%": 83, "90%": 210}, "percent_of_heat_by_the_lowest_three_branches_in_100_nm_grains": 74, "lattice_thermal_diffusivity_mm2_per_s": 1.4, "isochoric_heat_capacity_MJ_per_m3_K": 3.62, "heat_carriers": {"median_free_path_nm": 24, "median_speed_km_per_s": 3.2, "median_lifetime_ps": 6.3, "percent_of_heat_capacity_that_carries_half_the_heat": 0.64}, "frequency_below_which_heat_is_carried_cm-1": {"50%": 66, "90%": 184}, "percent_of_heat_by_frequency_cm-1": {"0 to 25": 9, "25 to 50": 29, "50 to 75": 17, "75 to 100": 21, "100 to 125": 6, "125 to 150": 4, "150 to 175": 3, "175 to 200": 3, "200 to 225": 3, "225 to 250": 1, "over 250": 5}, "percent_of_heat_by_branch": {"1": 18, "2": 39, "3": 24, "4": 4, "5": 2, "6": 2, "7 to 30": 12}, "modes_that_carry_the_most_heat": [{"branch": 3, "at": "q = (1/11, 0, 0)", "equivalent_wavevectors": 6, "frequency_cm-1": 45, "speed_km_per_s": 6.6, "lifetime_ps": 26, "percent_of_heat": 8.3}, {"branch": 2, "at": "q = (1/11, 0, 0)", "equivalent_wavevectors": 6, "frequency_cm-1": 25, "speed_km_per_s": 3.7, "lifetime_ps": 70, "percent_of_heat": 7.0}, {"branch": 2, "at": "q = (1/11, 0, 1/3)", "equivalent_wavevectors": 6, "frequency_cm-1": 33, "speed_km_per_s": 3.2, "lifetime_ps": 40, "percent_of_heat": 3.1}, {"branch": 2, "at": "q = (1/11, 1/11, 0)", "equivalent_wavevectors": 6, "frequency_cm-1": 40, "speed_km_per_s": 3.6, "lifetime_ps": 39, "percent_of_heat": 3.0}, {"branch": 3, "at": "q = (0, 0, 1/3)", "equivalent_wavevectors": 2, "frequency_cm-1": 45, "speed_km_per_s": 5.5, "lifetime_ps": 23, "percent_of_heat": 2.3}, {"branch": 2, "at": "q = (0, 1/11, 1/3)", "equivalent_wavevectors": 6, "frequency_cm-1": 34, "speed_km_per_s": 3.3, "lifetime_ps": 27, "percent_of_heat": 2.2}, {"branch": 1, "at": "q = (0, 1/11, 1/3)", "equivalent_wavevectors": 6, "frequency_cm-1": 30, "speed_km_per_s": 3.6, "lifetime_ps": 22, "percent_of_heat": 2.2}, {"branch": 3, "at": "q = (1/11, 0, 1/3)", "equivalent_wavevectors": 6, "frequency_cm-1": 62, "speed_km_per_s": 5.9, "lifetime_ps": 7.4, "percent_of_heat": 1.9}], "heat_capacity_weighted_anharmonic_linewidth_percent_of_frequency": 2.6, "cubic_forces_at_classical_thermal_displacements_percent_of_harmonic": 19, "four_phonon_percent_of_heat_carrying_phonons_scattering": 20, "tunnelling_percent_of_conductivity": 7}, "ground_state": {"method": "r²SCAN", "program": "dft", "energy_above_hull_meV_per_atom": 27, "magnetic_order": "none"}, "notes_on_the_results": {"notes": ["The conductivity would be 25% higher without four-phonon scattering, and 1% lower in the relaxation-time approximation.", "Our own correction for the longest sound waves, which phono3py's mesh samples poorly, gives 12% of the conductivity.", "The grains' walls are taken to scatter every phonon. The conductivity in grains includes 0.37 W/(m K) of tunnelling, which was calculated again with the walls' scattering added to the modes' widths. The values by axis within one grain include tunnelling.", "Tunnelling isn't calculated again for the mean values without four-phonon scattering and with one isotope of each element, but is held at 0.37 W/(m K).", "By the fitted force constants, the lowest optical mode at Γ is 130 cm⁻¹, moving the atoms mostly along c, with 95% of its kinetic energy on Zn; and the lowest mode of the waves that double the cell, at q = (0, 0, 3/2), is 65 cm⁻¹, moving the atoms mostly perpendicular to c, with 60% of its kinetic energy on Pd, 22% on O and 18% on Zn. A mode can be low because its atoms are heavy, so these shares needn't show which atom is held most loosely.", "A separate calculation of its harmonic spectrum, by frozen waves, found no imaginary mode at its own wavevectors."]}, "run_times": {"this_property": ["Drawing of randomly displaced supercells: 2 s on 4 vCPUs (AMD EPYC).", "r²SCAN single point, 76 runs: from 7 s (50 atoms, 12 k-points) to 22 s (50 atoms, 3×3×3 k-mesh) on 16 vCPUs (AMD EPYC), summing to 13 min.", "r²SCAN single point, 70 runs: from 15 s (30 atoms, 18 k-points) to 29 s (40 atoms, 16 k-points) on 4 vCPUs (AMD EPYC), summing to 24 min.", "r²SCAN DFPT permittivity and Born charges with their ground state (10 atoms, 162 k-points, further k-points of its own for the field's response): 30 s on 16 vCPUs (AMD EPYC).", "phono3py and FourPhonon, phonon Boltzmann transport with three-phonon scattering and randomly sampled four-phonon processes, after a fit of force constants to given forces (10 atoms, 1,089 three-phonon q-points): 3.2 min on 16 vCPUs (AMD EPYC).", "Together these used 6.1 vCPU-hours."]}}